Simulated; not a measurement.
{"formula": "InVO4", "space_group": "P2/c", "property": "refractive index and optical absorption", "method": {"name": "r²SCAN by independent particles, moved to HSE06's gap, without excitons, local fields, phonons or spin–orbit coupling", "program": "dft", "known_error": "In our tests on 54 crystals with direct gaps over 1.2 eV, it missed the refractive index measured below the gap by 3% on average, while Abbe numbers were about a quarter too high, and absorption near the edge was often only half the measured."}, "notes": ["The onsets share the error of HSE06's gap. In our tests on 25 oxides of early transition metals to which it gave 2 to 4 eV, HSE06 missed the measured gap, mostly an edge of absorption, by 0.4 eV on average, and was usually too wide.", "Coordinates of k are in the reciprocal axes of the conventional cell.", "The remaining notes are on the crystal's structure and ground state.", "A real form can lie above another if it is made at high pressure or temperature. DFT can also misrank two forms, as r²SCAN puts rutile above anatase, and hcp Co above bcc.", "The gap in r²SCAN is typically 20 to 30% too narrow, by our tests."], "structure": {"cell": {"a": 4.737, "b": 5.631, "c": 4.942, "beta": 92.14}, "sites": [["In", "2e", 0, 0.2005, 0.25], ["V", "2f", 0.5, 0.681, 0.25], ["O", "4g", 0.2515, 0.1235, 0.6111], ["O", "4g", 0.2897, 0.4033, 0.0441]], "relaxed_in": "r²SCAN", "starting_structure": "a calculated one from the Materials Project"}, "values": {"refractive_index_at_long_wavelengths": 2.42, "electronic_permittivity": 5.85, "refractive_index_at_589_nm": 2.57, "refractive_index_at_589_nm_by_polarisation": {"along b": 2.44, "perpendicular to the ab plane": 2.57, "along a": 2.68}, "birefringence_at_long_wavelengths": 0.187, "birefringence_at_589_nm": 0.234, "abbe_number": 12, "onset_of_direct_absorption_at_1_per_μm_eV": 3.08, "onset_above_band_gap_eV": 0.04, "onset_of_direct_absorption_at_10_per_μm_eV": 3.68, "direct_absorption_at_589_nm_per_μm": 0, "efficiency_of_an_ideal_solar_cell_0.5_μm_thick_by_direct_absorption_percent": 3.7}, "ground_state": {"method": "r²SCAN", "program": "dft", "energy_above_hull_meV_per_atom": 57, "magnetic_order": "none"}, "notes_on_the_results": {"notes": ["Every transition is moved up by 1.06 eV, which makes the least direct gap 3.04 eV, as in HSE06. That is also its band gap.", "The transition across r²SCAN's least direct gap, at the zone-boundary point k = (0, 0.5, 0), is weak: its Kane energy 2|p|²/m is 0.30 eV, as a mean over polarisations. The first transition at that point whose mean Kane energy is 1 eV or more lies 2.71 eV higher.", "Some polarisation reaches 1 per μm at 3.04 eV, and at 3.31 eV all of them do, a spread of 0.27 eV.", "Up to 10 eV, the mean ε₂, smoothed, has peaks of 9.7 at 4.4 eV, 6.0 at 6.5 eV and 5.7 at 7.9 eV.", "Sunlight (AM1.5G) offers 1.7 mA/cm² above the band gap of 3.04 eV, of which a film 500 nm thick on a mirror, with no reflection at its front, absorbs 1.5. With only the radiative loss of a perfect absorber with that gap, a film's efficiency would be 3.7%.", "The remaining notes are on the crystal's structure and ground state.", "The crystal lies 57 meV per atom above another structure of this formula, a measured one (COD 2106117) in space group Cmcm."]}, "run_times": {"this_property": ["HSE06 single point with band energies (12 atoms, 72 k-points, bands at 2 k-points): 95 s on 16 vCPUs (Intel Xeon).", "r²SCAN single point with independent-particle optics, 2 runs (12 atoms, 150 k-points): 9 s (1 k-point for the optics, 27 empty bands) and 4.9 min (42 empty bands) on 4 vCPUs (AMD EPYC).", "Together these used 45 vCPU-minutes."]}}